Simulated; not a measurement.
{"title": "Selective deposition: binding and first reactions of Ru(tmm)(CO)₃ [tricarbonyl(trimethylenemethane)ruthenium] on bare Ru(10-10)", "notation": "A star marks what is bound to the surface. tmm is trimethylenemethane and CO is carbonyl.", "series": [{"series": "Selective deposition: Ru(tmm)(CO)₃ [tricarbonyl(trimethylenemethane)ruthenium] on each surface", "what_changes": "the surface"}, {"series": "Selective deposition: each precursor on bare Ru(10-10)", "what_changes": "the precursor"}], "method": {"slab": "The slab was cut from the bulk crystal, with 8 atomic layers. The lowest 4 are held at the bulk's places. For this record DFT relaxed all but the 32 held atoms of the slab's 64 (Ru₆₄), in a periodic cell of 10.79 by 10.07 Å at 122° (0.92 nm²) that is 27.5 Å high.", "dft": "Plane-wave PAW DFT in our DFT code, with a cutoff of 540 eV (around which the plane waves fade out), a 3×3 mesh of k-points centred on Γ, Gaussian smearing of 0.2 eV and a dipole correction. Each gas is one molecule in a box, at the same cutoff. Structures were converged on r²SCAN+rVV10's own forces, to 0.03 eV/Å unless a doubt says otherwise, by our optimiser, in which a learned potential only chooses the next point. Each energy is then a single point with a search for lower electronic states, magnetic ones included. That search keeps the slab's magnetic order. The values in optB88-vdW, rev-vdW-DF2 and RPBE are such single points on r²SCAN+rVV10's structures, and not those methods' own minima or saddles. RPBE has no dispersion term, so can put a state that dispersion binds, as it does a large adsorbed molecule, far too high. VASP 6.6.1 repeated r²SCAN+rVV10's single points, with its own PAW datasets and a cutoff of 600 eV.", "search_for_poses": "Poses of the whole molecule were proposed by the learned potential PET-MAD-S 1.6.0 and another learned potential, from 240 starts and by brief heating. DFT relaxed 7 of the lowest. The bound state is the lowest that stayed whole, of those and of the reactions' own starts, and a lower one may exist.", "search_for_reactions": "The sorts of reaction were chosen by rule, from the molecule's groups and the face's sites. Each was searched with the potential PET-MAD (PET-MAD-S 1.6, learned from r²SCAN without spin), with D3(BJ) added, from many docked starts at a few sites of each kind and from the lowest poses, by climbing from half-made bonds and by driving them. DFT followed the likeliest paths of the likeliest sorts, going by their tops and by how firmly their products are held. A product is its own path's, where one was joined, and a lower one may lie at another site. A saddle has a negative curvature in DFT, and was followed down on both sides. No barrier was searched for between the gas, the bound state and a path's own start. A lower path, or another reaction altogether, may exist.", "warnings": "The optimiser's points go through the program's interface for dynamics, which can warn of a trajectory's energy whenever the search jumps to an unrelated structure. A real change of electronic state at a given structure shows against its single point, and is then listed as a doubt.", "states": "All of these are r²SCAN+rVV10's, unless a key names another method. An atom's number is its place in the cell, and a bonded neighbour is any atom within about 1.3 times the sum of the covalent radii, which at a saddle can be a mere contact. Energies count from the surface before the step, with any arriving gas far away. An imaginary wavenumber is from DFT's curvature along a direction that the optimiser's model gave, so its size is a lower limit. Atoms' moments are Hirshfeld's. Where a molecule has no bound empty level, its LUMO is a state of its box. A d band's centre is taken from 10 eV below the Fermi level to 5 eV above. The dipole is the whole cell's, and is positive where its positive end is on top. Positions are those of the molecule and the atoms that hold it, with the vacuum along +z."}, "known_errors": ["This method's transition states missed our check against measurements: r²SCAN+rVV10 put 18 of 19, mostly of small molecules on silicon and metals, lower against the gas than experiments do, and was off by 0.38 eV on average (76% of their mean size, or 3.7 decades in a rate at 250 °C), and rev-vdW-DF2 by 0.30 eV (59%). A second check judged r²SCAN+rVV10's mean errors by pass marks that we fixed beforehand. Its measurements are mostly of small molecules, and its desorptions mostly of weakly bound ones, near 200 K. The 55 free-energy barriers to desorption from metals were 22% off, mostly too high, which passes, but is no better than guessing one value for all (rev-vdW-DF2 was 30% off, mostly too low, and misses). Without Au and Ag r²SCAN+rVV10's error is 32%, which would miss. The 31 on bare oxides and graphite were 18% off, which passes (rev-vdW-DF2 was 29% off, and misses). The 20 prefactors of desorption were 1.5 decades off, mostly too high, which only just passes, but is no better than guessing one value for all. The 16 free-energy barriers to a first reaction on metals were 26% off, mostly too low, which misses (rev-vdW-DF2 was 26% off, mostly too low, and misses). The 14 free-energy barriers to a layer's decomposition on metals were 51% off, mostly too high, which misses, and is no better than guessing one value for all (rev-vdW-DF2 was 50% off, and misses). The worst was four times too high, in a perfect layer that left its fragments no free site, and 3 more layers gave no value. The 10 chances that a precursor reacts at a collision were 4.2 decades off, too high in 8, which misses, and is no better than guessing one value for all (rev-vdW-DF2 was 4.0 decades off, too high in 8, and misses). About half of those references are our estimates from the dose that saturates a face, whereas the calculation is for its best site. The 12 chances that H₂ or CH₄ reacts at a collision with a metal were 1.6 decades off, too high in 12, which passes (rev-vdW-DF2 was 1.0 decades off, too high in 10, and passes). The 43 full layers' densities were 27% off, which misses. On metals the outcome was right for 42 of 43 molecules that react on heating, and 18 of 27 that leave whole, which misses. Another 5 of its slowest cases hadn't ended. No rate was checked for a precursor of Mo, Ru or Hf, on a native oxide, or for any precursor on a layer.", "In r²SCAN+rVV10, 39 bound states moved by 0.02 eV on average (1% of the binding), and by 0.2 eV at most. The tops of 34 fastest reactions moved by 0.11 eV (11% of the barrier): four were lower by 0.1 to 0.5 eV, and three were higher, the worst by 0.8 and 1.2 eV. Once a slower reaction's top fell by 0.5 eV, which made it the fastest. Both searches share their potentials and their rules for sites, so they can miss the same path.", "Outside the rates, energies are electronic ones, extrapolated to no smearing, with no zero-point, thermal or entropy terms and no spin–orbit coupling. They hold for this slab and coverage, and the slab's size wasn't varied for this case.", "The face is one ideal slab, without steps, defects or impurities other than any that its description names, and it carries one such molecule in each cell.", "These are calculated steps on ideal slabs, and no forecast of whether or where a film grows, even where the methods agree. A rule that we built on such steps called 22 of 50 published cases of selective deposition rightly (44%), where always saying “no selectivity” gets 25."], "doubts": ["Some of these results are doubtful; see the notes after them."], "binding": {"value": {"quantity": "adsorption energy, which is negative where it binds. With its sign turned it's the barrier to desorption, if none lies in the way of adsorption", "eV": {"r²SCAN+rVV10": -5.14, "optB88-vdW": -4.38, "rev-vdW-DF2": -4.66, "RPBE": -1.84}, "agreement": "The slab's 3 methods with dispersion agree on the sign, and span 0.76 eV, or 15% of r²SCAN+rVV10's value. RPBE, without dispersion, has the same sign as r²SCAN+rVV10."}, "relaxed_poses_above_the_lowest_in_r²SCAN+rVV10_eV": "0.00 (it reacted), 0.00 (it reacted), 0.54 (it reacted), 0.98, 1.33, 1.70 (it reacted), 2.81. These are the relaxations' own energies, before any search for a lower magnetic state.", "held_by": "9 bonds between its C and the face's Ru, 4 bonds between its Ru and the face's Ru and 3 bonds between its O and the face's Ru", "shortest_distances_Å": {"its C to the face's Ru": 2.02, "its Ru to the face's Ru": 2.58, "its O to the face's Ru": 2.22}, "its_most_stretched_bond": "Ru–C, by 80%", "states": {"the surface alone": {"bonded_neighbours_Å": {"Ru51": "10 Ru at 2.61 to 2.70", "Ru58": "8 Ru at 2.60 to 2.70"}, "bader_charges_e": {"Ru51": -0.03, "Ru58": -0.04}, "moments_muB": {"cell": 0.0, "Ru51": 0.0, "Ru58": -0.77}, "work_function_eV": 4.86, "d_band_centres_from_the_fermi_level_eV": {"Ru51": -1.85, "Ru58": -1.68}, "cell's_moment_by_method_muB": {"r²SCAN+rVV10": 0.0, "rev-vdW-DF2": 0.0, "optB88-vdW": 0.0, "RPBE": 0.0}, "dipole_e_Å": 0.01}, "the free molecule": {"bonded_neighbours_Å": {"Ru65": "C78 1.91, C76 1.91, C80 1.91, C67 2.08, C66 2.24, C69 2.24, C68 2.24", "C78": "O79 1.14, Ru65 1.91"}, "bader_charges_e": {"Ru65": 0.9, "C78": 1.01}, "homo_lumo_gap_eV": {"r²SCAN+rVV10": 5.03}}, "the bound molecule": {"bonded_neighbours_Å": {"Ru51": "11 Ru at 2.58 to 2.73", "Ru58": "C78 2.02, C76 2.51, 9 Ru at 2.55 to 2.77", "Ru65": "C76 2.01, C78 2.05, C80 2.06, C69 2.14, Ru51 2.58, Ru58 2.62, Ru59 2.70, Ru53 2.71", "C78": "O79 1.22, Ru58 2.02, Ru65 2.05, Ru60 2.20"}, "bader_charges_e": {"Ru51": 0.06, "Ru58": 0.17, "Ru65": 0.59, "C78": 0.55, "sum over the atoms from the gas": -1.57}, "moments_muB": {"cell": -0.83, "Ru51": 0.01, "Ru58": -0.05, "Ru65": -0.01, "C78": 0.0}, "work_function_eV": 4.73, "dipole_e_Å": 0.08}}, "vibrations": {"method": "r²SCAN+rVV10, harmonic, with imaginary wavenumbers written as negative", "moving_atoms": "C7H6O3Ru", "zero_point_energy_less_the_reactants_eV": -0.14, "wavenumbers_per_cm": [3139, 3135, 3134, 3056, 3034, 2999, 1646, 1577, 1520, 1472, 1448, 1442, 1331, 1309, 1083, 1031, 1017, 1005, 959, 901, 848, 772, 712, 685, 605, 508, 490, 463, 442, 426, 405, 392, 384, 380, 368, 364, 349, 335, 269, 257, 215, 200, 198, 180, 167, 139, 114, 108, 94, 87, 78]}, "positions_Å": "Ru51 1.39 13.84 12.99; Ru53 4.03 13.86 13.04; Ru57 -0.05 15.91 13.76; Ru58 2.70 11.58 13.77; Ru59 2.65 16.02 13.90; Ru60 5.47 11.69 13.72; Ru61 5.44 15.96 13.76; Ru64 0.00 11.70 13.75; Ru65 2.53 13.70 15.29; C66 -0.24 16.59 15.78; C67 1.13 16.20 16.03; C68 2.21 17.11 15.75; C69 1.41 14.91 16.67; H70 -0.99 15.99 16.31; H71 -0.44 17.66 15.81; H72 3.09 17.04 16.38; H73 1.89 18.15 15.60; H74 2.21 14.99 17.42; H75 0.53 14.41 17.05; C76 1.01 12.40 15.43; O77 0.19 11.76 16.05; C78 3.95 12.23 15.22; O79 4.90 11.94 15.93; C80 4.07 15.06 15.19; O81 5.05 15.39 15.86"}, "notes_on_the_binding": ["In optB88-vdW the atoms' moments differ much from r²SCAN+rVV10's in the surface alone and the bound molecule.", "In rev-vdW-DF2 the atoms' moments differ much from r²SCAN+rVV10's in the surface alone and the bound molecule.", "In RPBE the atoms' moments differ much from r²SCAN+rVV10's in the surface alone and the bound molecule.", "VASP gave no energy for the surface alone. Its self-consistent calculation didn't converge in its time."], "other_sorts_that_were_searched": [{"sort": "scission of its Ru–tmm bond", "equation": "Ru(tmm)(CO)₃ → Ru(CO)₃* + tmm*", "outcome": "The potential ranked it behind those above, so DFT didn't follow it."}, {"sort": "a reaction in which its Ru–C bond parts", "equation": "Ru(tmm)(CO)₃ → RuC₆H₆O₂* + CO*", "outcome": "A proposed pose had this reaction, but DFT found no way to it from the gas."}], "notes_on_the_results": {"doubts": ["In r²SCAN+rVV10 this slab is slightly lower with weak magnetic moments, which are probably an artefact of the functional.", "The bound molecule comes within 2.8 Å of its periodic image, so its energy includes that contact.", "The bound molecule has a bond far longer than in the gas (Ru–C, by 80%), so it's only loosely called whole. Its binding, and the barriers that count from it, are those of a molecule that has already opened or partly come apart.", "The search for poses also met a reacted state (Ru(tmm)(CO)₃ → RuC₆H₆O₂* + CO*) at about -5.8 eV in r²SCAN+rVV10, below the bound molecule and every product on the surface that is given. No path to it is given, so the molecule may be held more firmly than these values and rates suggest."]}, "run_times": ["relaxations with a learned potential, and not DFT, 2 runs (81 atoms): 3 to 50 s each on one shared H100.", "anneals by molecular dynamics, and relaxations with a learned potential, and not DFT, 4 runs (81 atoms): 25 to 51 s each on one shared H100.", "search for poses with the learned potential PET-MAD-S 1.6.0 and D3 (81 atoms): 1,177 s on 16 vCPUs (AMD EPYC).", "r²SCAN+rVV10 relaxation in our DFT code, with the learned potential PET-MAD choosing the steps, 2 runs (64 atoms): 137 to 917 s each on 16 vCPUs (AMD EPYC, Intel Xeon).", "r²SCAN+rVV10 single point in our DFT code, with a search for lower electronic states, 2 runs (64 atoms): 705 to 3,683 s each on 16 vCPUs (AMD EPYC).", "r²SCAN+rVV10 relaxation of a molecule in our DFT code, with the learned potential PET-MAD choosing the steps (17 atoms): 42 s on 8 vCPUs (AMD EPYC).", "r²SCAN+rVV10 single point of a molecule in our DFT code, with a search for lower electronic states (17 atoms): 45 s on 8 vCPUs (AMD EPYC).", "r²SCAN+rVV10 relaxation in our DFT code, with the learned potential PET-MAD choosing the steps, 9 runs (81 atoms): 613 to 3,516 s each on 32 vCPUs (AMD EPYC, Intel Xeon).", "r²SCAN+rVV10 single point in our DFT code, with a search for lower electronic states, 7 runs (81 atoms): 331 to 1,175 s each on 32 vCPUs (AMD EPYC, Intel Xeon).", "search for the step's paths with the learned potential PET-MAD and D3(BJ), 3 runs (81 atoms): 2,568 to 5,680 s each on 16 vCPUs (Intel Xeon).", "r²SCAN+rVV10 search for saddles and their ends in our DFT code, with the learned potential PET-MAD choosing the steps, 3 runs (81 atoms): 4,535 to 54,630 s each on 32 vCPUs (AMD EPYC, Intel Xeon).", "search for the lowest product with the learned potential PET-MAD and D3(BJ) (81 atoms): 424 s on 16 vCPUs (AMD EPYC).", "r²SCAN+rVV10 search near a path's top in our DFT code, with the learned potential PET-MAD choosing the steps (81 atoms): 1,134 s on 32 vCPUs (AMD EPYC).", "rev-vdW-DF2 single point in our DFT code, with a search for lower electronic states, 3 runs (81 atoms): 189 to 311 s each on 32 vCPUs (AMD EPYC).", "optB88-vdW single point in our DFT code, with a search for lower electronic states, 3 runs (81 atoms): 305 to 609 s each on 32 vCPUs (AMD EPYC, Intel Xeon).", "RPBE single point in our DFT code, with a search for lower electronic states, 3 runs (81 atoms): 202 to 542 s each on 32 vCPUs (AMD EPYC, Intel Xeon).", "rev-vdW-DF2 single point of a molecule in our DFT code, with a search for lower electronic states (17 atoms): 36 s on 8 vCPUs (AMD EPYC).", "optB88-vdW single point of a molecule in our DFT code, with a search for lower electronic states (17 atoms): 38 s on 8 vCPUs (AMD EPYC).", "RPBE single point of a molecule in our DFT code, with a search for lower electronic states (17 atoms): 17 s on 8 vCPUs (AMD EPYC).", "rev-vdW-DF2 single point in our DFT code, with a search for lower electronic states (64 atoms): 389 s on 16 vCPUs (AMD EPYC).", "optB88-vdW single point in our DFT code, with a search for lower electronic states (64 atoms): 274 s on 16 vCPUs (AMD EPYC).", "RPBE single point in our DFT code, with a search for lower electronic states (64 atoms): 889 s on 16 vCPUs (Intel Xeon).", "rev-vdW-DF2 single points on 3 structures in our DFT code, with a search for lower electronic states (81 atoms): 1,630 s on 32 vCPUs (Intel Xeon).", "optB88-vdW single points on 3 structures in our DFT code, with a search for lower electronic states (81 atoms): 1,429 s on 32 vCPUs (Intel Xeon).", "RPBE single points on 3 structures in our DFT code, with a search for lower electronic states (81 atoms): 691 s on 32 vCPUs (Intel Xeon).", "r²SCAN+rVV10 force constants by finite differences in our DFT code, 4 runs (81 atoms): 2,927 to 4,049 s each on 32 vCPUs (AMD EPYC, Intel Xeon).", "r²SCAN+rVV10 force constants by finite differences in our DFT code (17 atoms): 810 s on 8 vCPUs (AMD EPYC)."]}